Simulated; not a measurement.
{"formula": "LaMgB3O7", "space_group": "Cmme", "property": "spin–orbit splittings at the band edges", "method": {"name": "r²SCAN with spin–orbit coupling", "program": "dft", "known_error": "In our tests on 11 semiconductors with no atom heavier than tellurium, r²SCAN's split-off energies were typically 5% under the measured ones (in Carrier and Wei, arXiv:cond-mat/0403409), while its gaps are usually too narrow, and its spin splittings have had only one test against measurement (Sakano et al., arXiv:1205.3005)."}, "notes": ["The bands, and so the gap, were made self-consistent with spin–orbit coupling, with no atom moved.", "The crystal has an inversion, which with time reversal keeps every level twofold, so no band's spins are split.", "The remaining notes are on the crystal's structure and ground state.", "The gap in r²SCAN is typically 20 to 30% too narrow, by our tests."], "structure": {"cell": {"a": 8.055, "b": 11.858, "c": 4.594}, "sites": [["La", "4e", 0.25, 0.25, 0], ["Mg", "4c", 0, 0, 0], ["B", "4b", 0.25, 0, 0.5], ["B", "8m", 0, 0.135, 0.4589], ["O", "4g", 0, 0.25, 0.3239], ["O", "8m", 0, 0.1385, 0.7629], ["O", "16o", 0.1476, 0.0755, 0.3158]], "relaxed_in": "r²SCAN", "starting_structure": "a guess, made by putting other elements into another crystal's structure, and relaxing or resizing it with learned potentials"}, "values": {"r²SCAN_gap_without_the_coupling_eV": 4.93, "r²SCAN_gap_with_the_coupling_eV": 4.92, "valence_top_at": "Γ", "conduction_bottom_at": "Γ", "valence_spin_splitting_meV": 0, "valence_spin_splitting_coefficient_α_eV_Å": 0, "conduction_spin_splitting_meV": 0, "conduction_spin_splitting_coefficient_α_eV_Å": 0}, "ground_state": {"method": "r²SCAN", "program": "dft", "energy_above_hull_meV_per_atom": 1, "magnetic_order": "none"}, "notes_on_the_results": {"notes": ["Without the coupling, neither edge is a threefold level that lies clear of the other bands, so no split-off energy is given."]}, "run_times": {"this_property": ["r²SCAN+SOC single point with band energies (24 atoms, 54 k-points, with a search for the band edges over many further k-points): 15 s on 16 vCPUs (AMD EPYC)."]}}